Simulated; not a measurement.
{"material": "V(110) on TaN-ended Ta₂N(−12−11) (ε-Fe₂N structure)", "family": "metal films on ceramics with which they would react", "design": {"metal": "V(110)", "substrate": "Ta2N(-12-11):TaN"}, "interface": "V(110) on TaN-ended Ta₂N(−12−11) (ε-Fe₂N structure)", "metal_structure": "bcc", "model": "A clean film on a clean face, at 0 K. It is strained to a common cell with at least six of its atoms to a layer, and never to a smaller one or a multiple of that, even where the two lattices match, so it usually meets the face at many different sites. The work of adhesion is the work to part them, or twice the metal's surface energy if that is less. The contact angle follows from it by the Young–Dupré equation.", "method": "r²SCAN+rVV10 with PAW at 450 eV, in the DFT code. The learned potential PET-MAD searched for the face's reconstruction and the film's placing, and DFT relaxed the lowest that it found, with the ceramic's lower half held and the film's outer layers rigid. There is no dipole correction. Each material's crystal and surface energy, and an insulator's band edges, were calculated once beforehand, and aren't among this design's timed runs.", "check_against_measurements": {"summary": "This method failed its check. On 45 pairs that would react, changes in the work of adhesion were 1.3 J/m² from those of liquid drops, mostly read at second hand, where 0.45 was allowed and predicting none gives 0.94. Under half of the large changes had the right sign. The drops' works were divided by 0.78, for temperature. A real drop lies on the products of its reaction, while this film lies on the unreacted crystal. The angle was not scored, and the height and any barrier are unchecked.", "properties": {}}, "warnings": ["This face's ending names its highest atoms, or an ionic crystal's highest cation, which needn't make up its whole outer plane."], "work_of_adhesion_J_per_m2": 4.74, "work_to_part_J_per_m2": 4.74, "work_to_part_before_sides_relax_J_per_m2": 5.65, "work_to_part_by_PET_MAD_J_per_m2": 4.39, "given_back_as_sides_relax_J_per_m2": {"film": 0.26, "ceramic": 0.66}, "contact_angle_degrees": 52, "metal_surface_energy_J_per_m2": 2.92, "ceramic_surface_energy_mean_of_both_faces_J_per_m2": 2.78, "first_layer_above_highest_ceramic_atom_angstrom": 1.36, "first_layer_to_nearest_ceramic_atom": {"V–Ta": {"least_angstrom": 2.51, "mean_angstrom": 2.69, "film_atoms": 16, "film_atoms_near_the_least": 14, "near_means_within_angstrom": 0.35}, "V–N": {"least_angstrom": 2.0, "mean_angstrom": 2.84, "film_atoms": 16, "film_atoms_near_the_least": 7, "near_means_within_angstrom": 0.35}}, "in_the_top_angstrom_of_a_cell_of_the_bare_face": "2 N and 6 Ta", "area_angstrom2": 102.1, "film_principal_strains": [0.0353, -0.0156], "angle_as_laid_between_film_shortest_in_plane_bond_and_face_shortest_repeat_degrees": 9.6, "k_mesh": [4, 2, 1], "crystals": ["Ta₂N is indexed in P-31m, with a = 5.279 Å, c = 4.921 Å, as DFT relaxed it. It started from the Materials Project's entry mp-1079438, which PET-MAD relaxed first."], "structure_relaxed_by_PET_MAD": {"cell_angstrom": [[7.217, 0.0, 0.0], [-2.849, 14.149, 0.0], [0.0, 0.0, 27.64]], "elements": ["Ta", "Ta", "Ta", "Ta", "Ta", "Ta", "N", "N", "N", "N", "Ta", "Ta", "Ta", "Ta", "Ta", "Ta", "N", "N", "Ta", "Ta", "Ta", "Ta", "Ta", "Ta", "N", "N", "N", "N", "Ta", "Ta", "Ta", "Ta", "Ta", "Ta", "N", "N", "Ta", "Ta", "Ta", "Ta", "Ta", "Ta", "N", "N", "N", "N", "Ta", "Ta", "Ta", "Ta", "Ta", "Ta", "N", "N", "Ta", "Ta", "Ta", "Ta", "Ta", "Ta", "N", "N", "N", "N", "Ta", "Ta", "Ta", "Ta", "Ta", "Ta", "N", "N", "V", "V", "V", "V", "V", "V", "V", "V", "V", "V", "V", "V", "V", "V", "V", "V", "V", "V", "V", "V", "V", "V", "V", "V", "V", "V", "V", "V", "V", "V", "V", "V", "V", "V", "V", "V", "V", "V", "V", "V", "V", "V", "V", "V", "V", "V", "V", "V", "V", "V", "V", "V", "V", "V", "V", "V", "V", "V", "V", "V", "V", "V", "V", "V"], "positions_angstrom": [[-0.968, 12.561, 13.555], [0.593, 5.542, 13.56], [4.327, 10.299, 13.608], [5.876, 3.191, 13.609], [2.397, 7.972, 13.578], [3.757, 0.665, 13.527], [4.245, 12.329, 14.447], [5.651, 5.28, 13.48], [0.325, 7.627, 13.472], [1.543, 0.645, 14.408], [-0.038, 9.722, 13.367], [1.524, 2.621, 13.375], [2.075, 12.131, 13.384], [3.51, 5.046, 13.306], [5.393, 7.4, 13.281], [6.838, 0.309, 13.365], [3.922, 8.635, 12.282], [5.35, 1.533, 12.351], [2.406, 9.859, 11.335], [3.839, 2.758, 11.342], [4.287, 12.218, 11.253], [5.751, 5.152, 11.293], [0.469, 7.51, 11.285], [1.891, 0.452, 11.257], [0.263, 9.644, 11.18], [1.708, 2.568, 11.174], [2.173, 11.981, 11.195], [3.627, 4.903, 11.147], [2.037, 14.118, 10.974], [3.412, 7.047, 10.943], [-1.868, 9.386, 10.936], [-0.429, 2.305, 10.97], [0.071, 11.763, 10.972], [1.502, 4.672, 10.956], [-1.408, 12.968, 9.967], [0.016, 5.903, 9.965], [5.746, 7.113, 8.975], [7.17, 0.038, 8.975], [0.46, 9.472, 8.974], [1.884, 2.397, 8.974], [2.39, 11.829, 8.974], [3.814, 4.754, 8.974], [2.184, 13.968, 8.788], [3.608, 6.893, 8.788], [-1.678, 9.251, 8.788], [-0.253, 2.177, 8.788], [-1.838, 11.378, 8.619], [-0.414, 4.303, 8.619], [0.067, 13.706, 8.619], [1.492, 6.631, 8.619], [3.411, 9.024, 8.574], [4.836, 1.95, 8.574], [1.892, 10.266, 7.622], [3.317, 3.191, 7.622], [0.38, 11.506, 6.736], [1.805, 4.431, 6.736], [2.372, 13.814, 6.606], [3.796, 6.739, 6.606], [-1.487, 9.098, 6.606], [-0.062, 2.023, 6.606], [-1.685, 11.241, 6.297], [-0.261, 4.166, 6.297], [0.232, 13.583, 6.298], [1.656, 6.509, 6.298], [1.37, 8.58, 6.499], [2.795, 1.505, 6.499], [3.445, 11.113, 6.504], [4.869, 4.039, 6.504], [-1.95, 13.413, 6.347], [-0.525, 6.339, 6.347], [5.266, 7.505, 5.5], [6.69, 0.43, 5.5], [4.732, 16.095, 15.785], [5.064, 13.595, 15.874], [5.379, 11.043, 15.871], [5.193, 8.416, 15.745], [5.314, 5.514, 15.521], [2.246, 17.001, 15.976], [2.489, 14.485, 15.805], [2.947, 11.896, 15.91], [2.865, 9.28, 15.818], [2.856, 6.463, 15.709], [-0.09, 17.984, 15.69], [-0.051, 15.359, 15.892], [0.456, 12.785, 15.858], [7.787, 10.277, 15.853], [7.554, 7.564, 15.561], [4.742, 18.665, 15.893], [6.083, 17.148, 17.89], [6.2, 14.49, 17.967], [6.319, 11.852, 17.935], [6.429, 9.171, 17.879], [6.447, 6.534, 17.8], [3.645, 18.018, 17.91], [3.76, 15.355, 17.926], [3.88, 12.725, 17.978], [4.001, 10.048, 17.902], [4.049, 7.397, 17.853], [1.203, 18.944, 17.841], [1.297, 16.265, 17.97], [1.437, 13.609, 17.946], [1.543, 10.939, 17.936], [1.621, 8.268, 17.848], [1.639, 5.658, 17.865], [4.952, 16.259, 20.035], [5.035, 13.606, 20.035], [5.119, 10.953, 20.035], [5.202, 8.3, 20.035], [5.285, 5.647, 20.035], [2.519, 17.143, 20.035], [2.602, 14.49, 20.035], [2.685, 11.837, 20.035], [2.768, 9.184, 20.035], [2.852, 6.531, 20.035], [0.086, 18.028, 20.035], [0.169, 15.375, 20.035], [0.252, 12.722, 20.035], [7.552, 10.069, 20.035], [7.635, 7.416, 20.035], [4.869, 18.912, 20.035], [6.127, 17.143, 22.14], [6.21, 14.49, 22.14], [6.294, 11.837, 22.14], [6.377, 9.184, 22.14], [6.46, 6.531, 22.14], [3.694, 18.028, 22.14], [3.777, 15.375, 22.14], [3.86, 12.722, 22.14], [3.944, 10.069, 22.14], [4.027, 7.416, 22.14], [1.261, 18.912, 22.14], [1.344, 16.259, 22.14], [1.427, 13.606, 22.14], [1.51, 10.953, 22.14], [1.593, 8.3, 22.14], [1.676, 5.647, 22.14]]}, "structure_relaxed_by_DFT": {"cell_angstrom": [[7.217, 0.0, 0.0], [-2.849, 14.149, 0.0], [0.0, 0.0, 27.64]], "elements": ["Ta", "Ta", "Ta", "Ta", "Ta", "Ta", "N", "N", "N", "N", "Ta", "Ta", "Ta", "Ta", "Ta", "Ta", "N", "N", "Ta", "Ta", "Ta", "Ta", "Ta", "Ta", "N", "N", "N", "N", "Ta", "Ta", "Ta", "Ta", "Ta", "Ta", "N", "N", "Ta", "Ta", "Ta", "Ta", "Ta", "Ta", "N", "N", "N", "N", "Ta", "Ta", "Ta", "Ta", "Ta", "Ta", "N", "N", "Ta", "Ta", "Ta", "Ta", "Ta", "Ta", "N", "N", "N", "N", "Ta", "Ta", "Ta", "Ta", "Ta", "Ta", "N", "N", "V", "V", "V", "V", "V", "V", "V", "V", "V", "V", "V", "V", "V", "V", "V", "V", "V", "V", "V", "V", "V", "V", "V", "V", "V", "V", "V", "V", "V", "V", "V", "V", "V", "V", "V", "V", "V", "V", "V", "V", "V", "V", "V", "V", "V", "V", "V", "V", "V", "V", "V", "V", "V", "V", "V", "V", "V", "V", "V", "V", "V", "V", "V", "V"], "positions_angstrom": [[-0.967, 12.538, 13.504], [0.586, 5.53, 13.492], [4.322, 10.251, 13.59], [5.856, 3.178, 13.618], [2.368, 7.992, 13.58], [3.763, 0.646, 13.491], [4.278, 12.289, 14.393], [5.633, 5.274, 13.453], [0.28, 7.625, 13.442], [1.537, 0.675, 14.311], [-0.049, 9.737, 13.33], [1.529, 2.676, 13.336], [2.067, 12.135, 13.351], [3.474, 5.061, 13.281], [5.371, 7.385, 13.235], [6.832, 0.326, 13.311], [3.904, 8.615, 12.259], [5.329, 1.537, 12.333], [2.393, 9.853, 11.301], [3.837, 2.756, 11.302], [4.295, 12.204, 11.25], [5.75, 5.132, 11.279], [0.466, 7.505, 11.27], [1.88, 0.453, 11.254], [0.262, 9.648, 11.159], [1.697, 2.578, 11.146], [2.167, 11.971, 11.164], [3.624, 4.893, 11.131], [2.006, 14.111, 10.947], [3.382, 7.043, 10.933], [-1.879, 9.42, 10.925], [-0.439, 2.337, 10.966], [0.07, 11.766, 10.956], [1.498, 4.674, 10.914], [-1.404, 12.96, 9.969], [0.015, 5.898, 9.958], [5.746, 7.113, 8.975], [7.17, 0.038, 8.975], [0.46, 9.472, 8.974], [1.884, 2.397, 8.974], [2.39, 11.829, 8.974], [3.814, 4.754, 8.974], [2.184, 13.968, 8.788], [3.608, 6.893, 8.788], [-1.678, 9.251, 8.788], [-0.253, 2.177, 8.788], [-1.838, 11.378, 8.619], [-0.414, 4.303, 8.619], [0.067, 13.706, 8.619], [1.492, 6.631, 8.619], [3.411, 9.024, 8.574], [4.836, 1.95, 8.574], [1.892, 10.266, 7.622], [3.317, 3.191, 7.622], [0.38, 11.506, 6.736], [1.805, 4.431, 6.736], [2.372, 13.814, 6.606], [3.796, 6.739, 6.606], [-1.487, 9.098, 6.606], [-0.062, 2.023, 6.606], [-1.685, 11.241, 6.297], [-0.261, 4.166, 6.297], [0.232, 13.583, 6.298], [1.656, 6.509, 6.298], [1.37, 8.58, 6.499], [2.795, 1.505, 6.499], [3.445, 11.113, 6.504], [4.869, 4.039, 6.504], [-1.95, 13.413, 6.347], [-0.525, 6.339, 6.347], [5.266, 7.505, 5.5], [6.69, 0.43, 5.5], [4.725, 16.084, 15.708], [5.083, 13.593, 15.804], [5.407, 11.03, 15.833], [5.16, 8.412, 15.681], [5.322, 5.545, 15.488], [2.253, 17.007, 15.987], [2.47, 14.469, 15.726], [2.979, 11.881, 15.861], [2.868, 9.26, 15.809], [2.866, 6.45, 15.649], [-0.078, 17.968, 15.643], [-0.044, 15.368, 15.821], [0.519, 12.736, 15.772], [7.791, 10.229, 15.848], [7.507, 7.543, 15.527], [4.773, 18.638, 15.824], [6.086, 17.162, 17.802], [6.221, 14.476, 17.87], [6.353, 11.819, 17.85], [6.453, 9.147, 17.82], [6.457, 6.527, 17.736], [3.644, 18.024, 17.842], [3.773, 15.351, 17.828], [3.9, 12.722, 17.884], [4.035, 10.025, 17.841], [4.048, 7.373, 17.801], [1.209, 18.93, 17.772], [1.307, 16.242, 17.87], [1.449, 13.592, 17.85], [1.569, 10.918, 17.846], [1.618, 8.257, 17.802], [1.653, 5.646, 17.803], [4.968, 16.245, 19.868], [5.051, 13.592, 19.868], [5.134, 10.939, 19.868], [5.217, 8.286, 19.868], [5.3, 5.633, 19.868], [2.535, 17.129, 19.868], [2.618, 14.476, 19.868], [2.701, 11.823, 19.868], [2.784, 9.17, 19.868], [2.867, 6.517, 19.868], [0.102, 18.014, 19.868], [0.185, 15.361, 19.868], [0.268, 12.708, 19.868], [7.568, 10.055, 19.868], [7.651, 7.402, 19.868], [4.885, 18.898, 19.868], [6.143, 17.129, 21.972], [6.226, 14.476, 21.972], [6.309, 11.823, 21.972], [6.392, 9.17, 21.972], [6.476, 6.517, 21.972], [3.71, 18.014, 21.972], [3.793, 15.361, 21.972], [3.876, 12.708, 21.972], [3.959, 10.055, 21.972], [4.042, 7.402, 21.972], [1.276, 18.898, 21.972], [1.36, 16.245, 21.972], [1.443, 13.592, 21.972], [1.526, 10.939, 21.972], [1.609, 8.286, 21.972], [1.692, 5.633, 21.972]]}, "notes_on_the_results": {"warnings": ["The ceramic's top, from which the height is taken, is at its highest N, and 0.76 Å above the bare face's. Of the atoms in its outer 1 Å, 2 of 4 N have risen by 0.68 to 0.76 Å, 5 of 12 Ta have risen by 0.10 to 0.14 Å and 2 of 4 N have sunk by 0.18 to 0.19 Å. The rest have kept their heights within 0.1 Å.", "By PET-MAD's energies of known phases, these two would react, by 0.10 eV an atom. This is their contact before any new phase has grown."]}, "run_times": ["search of a film's placings with PET-MAD (136 atoms): 92 s on 16 vCPUs (Intel Xeon).", "r²SCAN+rVV10 relaxation of a slab, 5 runs (64 to 136 atoms): 62 to 933 s each on 16 vCPUs (Intel Xeon)."]}